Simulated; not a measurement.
{"material": "amorphous Ga₀.₉Si₀.₁O₁.₁₃N₀.₂₈ on GaN", "family": "amorphous insulators on GaN and silicon carbide", "design": {"channel": "GaN", "host": "Ga", "guest": "Si", "share": 0.1, "nitrogen": 0.2}, "what": "one periodic stack of amorphous Ga₀.₉Si₀.₁O₁.₁₃N₀.₂₈ and GaN(0001), with two interfaces", "formula": "Ga172H18N138O72Si6", "method": "Quenched from the melt with the learned potential PET-MAD, and partly relaxed in r²SCAN with the channel's inner planes held. The barriers use this stack's line-up, HSE06 edges for the channel, and dielectric-dependent PBE0 edges for the vibrating glass. The channel is two mirrored halves, whose backs are capped with hydrogen and face each other across a gap.", "check_against_measurements": {"summary": "Barriers for holes were compared with 18 photoemission values from three groups, mostly of simple oxides on GaN. A change of insulator within one group's values was 0.63 eV off, against 1.03 eV for predicting no change, but among the metal oxides alone it was hardly better than predicting no change. Barriers for electrons failed the same check (1.6 eV off, no better than no change), and oxynitrides, the interface's own dipole and the other properties are unchecked.", "properties": {"barrier for holes": {"bar": "missed, with an error in a change of 0.63 eV, where 0.5 was allowed and predicting no change gives 1.03", "least_change_taken_as_resolved": "0.65 eV"}}, "failed": {"barrier for electrons": "an error in a change of 1.63 eV, against a bar of 0.50 and 1.60 for predicting no change"}}, "caveats": ["By our own rule, a cell is partly crystallised if its cations' strongest Bragg peak is over half a perfect crystal's. Glassy ones have 0.15 to 0.4 of it, and some lie between.", "The hybrid's gaps of these glasses can miss those of real films by about 2 eV either way. Silica's is 9.9 eV against a measured 8.9 (Afanas'ev and Stesmans, 2000), and MgO's barriers on GaN are 2.3 eV for holes and 0.1 for electrons, against a measured 1.2 and 2.8 (Supardan and colleagues, 2019)."], "caution": "Some of these results are doubtful; see the notes after them.", "against_photoemission": "This very pair wasn't compared. In the check's Ga₂O₃ on GaN, the insulator's conduction edge over the channel's valence edge is 0.38 eV below one group's measured value, and the barrier for holes is within 0.1 eV of one group's measured value. Nitrogen moves the valence edge, and this design may miss by another amount.", "quench_ps": 13.8, "partly_crystallised": false, "strongest_bragg_peak_of_the_cations": 0.193, "barriers_ev": {"electrons": 0.102, "holes": 0.709}, "r2scan_gap_at_one_k_point_ev": 1.665, "largest_force_left_ev_angstrom": 0.216, "structure_from_learned_potential": {"lattice_angstrom": [[9.567, 5.524, 0.0], [-9.567, 5.524, 0.0], [0.0, 0.0, 49.903]], "sites_fractional": [["Ga", 0.9998, 0.4973, 0.5624], ["Ga", 0.1652, 0.8331, 0.5603], ["Ga", 0.0003, 0.9956, 0.5619], ["Ga", 0.1678, 0.3343, 0.5609], ["Ga", 0.3355, 0.6682, 0.5634], ["Ga", 0.3326, 0.1659, 0.5623], ["Ga", 0.5005, 0.4998, 0.5627], ["Ga", 0.6648, 0.8321, 0.5634], ["Ga", 0.5061, 0.9993, 0.5609], ["Ga", 0.6664, 0.3244, 0.5647], ["Ga", 0.835, 0.6663, 0.5632], ["Ga", 0.8339, 0.1651, 0.5584], ["N", 0.1675, 0.6653, 0.5496], ["N", 0.3364, 0.9993, 0.5497], ["N", 0.1655, 0.1663, 0.5488], ["N", 0.3349, 0.501, 0.5497], ["N", 0.4997, 0.8287, 0.5489], ["N", 0.5037, 0.3338, 0.5507], ["N", 0.6676, 0.6652, 0.5503], ["N", 0.8306, 0.9949, 0.5489], ["N", 0.6683, 0.1673, 0.5474], ["N", 0.831, 0.4965, 0.5512], ["N", 0.998, 0.83, 0.5481], ["N", 0.0016, 0.3347, 0.5484], ["Ga", 0.1672, 0.6663, 0.5104], ["Ga", 0.3341, 0.0003, 0.5103], ["Ga", 0.1663, 0.1664, 0.5101], ["Ga", 0.3339, 0.5006, 0.5104], ["Ga", 0.5002, 0.8323, 0.5102], ["Ga", 0.5011, 0.3336, 0.511], ["Ga", 0.6671, 0.6666, 0.5108], ["Ga", 0.8326, 0.9982, 0.5101], ["Ga", 0.6665, 0.1674, 0.5094], ["Ga", 0.8324, 0.4991, 0.5112], ["Ga", 0.9992, 0.8328, 0.5097], ["Ga", 0.0006, 0.3342, 0.5096], ["N", 0.0, 0.5, 0.4974], ["N", 0.1667, 0.8333, 0.4974], ["N", 0.0, 0.0, 0.4974], ["N", 0.1667, 0.3333, 0.4974], ["N", 0.3333, 0.6667, 0.4974], ["N", 0.3333, 0.1667, 0.4974], ["N", 0.5, 0.5, 0.4974], ["N", 0.6667, 0.8333, 0.4974], ["N", 0.5, 0.0, 0.4974], ["N", 0.6667, 0.3333, 0.4974], ["N", 0.8333, 0.6667, 0.4974], ["N", 0.8333, 0.1667, 0.4974], ["Ga", 0.0, 0.5, 0.4582], ["Ga", 0.1667, 0.8333, 0.4582], ["Ga", 0.0, 0.0, 0.4582], ["Ga", 0.1667, 0.3333, 0.4582], ["Ga", 0.3333, 0.6667, 0.4582], ["Ga", 0.3333, 0.1667, 0.4582], ["Ga", 0.5, 0.5, 0.4582], ["Ga", 0.6667, 0.8333, 0.4582], ["Ga", 0.5, 0.0, 0.4582], ["Ga", 0.6667, 0.3333, 0.4582], ["Ga", 0.8333, 0.6667, 0.4582], ["Ga", 0.8333, 0.1667, 0.4582], ["N", 0.1667, 0.6667, 0.4453], ["N", 0.3333, 1.0, 0.4453], ["N", 0.1667, 0.1667, 0.4453], ["N", 0.3333, 0.5, 0.4453], ["N", 0.5, 0.8333, 0.4453], ["N", 0.5, 0.3333, 0.4453], ["N", 0.6667, 0.6667, 0.4453], ["N", 0.8333, 1.0, 0.4453], ["N", 0.6667, 0.1667, 0.4453], ["N", 0.8333, 0.5, 0.4453], ["N", 0.0, 0.8333, 0.4453], ["N", 1.0, 0.3333, 0.4453], ["Ga", 0.1667, 0.6667, 0.4061], ["Ga", 0.3333, 1.0, 0.4061], ["Ga", 0.1667, 0.1667, 0.4061], ["Ga", 0.3333, 0.5, 0.4061], ["Ga", 0.5, 0.8333, 0.4061], ["Ga", 0.5, 0.3333, 0.4061], ["Ga", 0.6667, 0.6667, 0.4061], ["Ga", 0.8333, 1.0, 0.4061], ["Ga", 0.6667, 0.1667, 0.4061], ["Ga", 0.8333, 0.5, 0.4061], ["Ga", 0.0, 0.8333, 0.4061], ["Ga", 1.0, 0.3333, 0.4061], ["N", 0.0, 0.5, 0.3933], ["N", 0.1667, 0.8333, 0.3933], ["N", 0.0, 0.0, 0.3933], ["N", 0.1667, 0.3333, 0.3933], ["N", 0.3333, 0.6667, 0.3933], ["N", 0.3333, 0.1667, 0.3933], ["N", 0.5, 0.5, 0.3933], ["N", 0.6667, 0.8333, 0.3933], ["N", 0.5, 0.0, 0.3933], ["N", 0.6667, 0.3333, 0.3933], ["N", 0.8333, 0.6667, 0.3933], ["N", 0.8333, 0.1667, 0.3933], ["Ga", 0.0, 0.5, 0.3541], ["Ga", 0.1667, 0.8333, 0.3541], ["Ga", 0.0, 0.0, 0.3541], ["Ga", 0.1667, 0.3333, 0.3541], ["Ga", 0.3333, 0.6667, 0.3541], ["Ga", 0.3333, 0.1667, 0.3541], ["Ga", 0.5, 0.5, 0.3541], ["Ga", 0.6667, 0.8333, 0.3541], ["Ga", 0.5, 0.0, 0.3541], ["Ga", 0.6667, 0.3333, 0.3541], ["Ga", 0.8333, 0.6667, 0.3541], ["Ga", 0.8333, 0.1667, 0.3541], ["N", 0.1667, 0.6667, 0.3412], ["N", 0.3333, 1.0, 0.3412], ["N", 0.1667, 0.1667, 0.3412], ["N", 0.3333, 0.5, 0.3412], ["N", 0.5, 0.8333, 0.3412], ["N", 0.5, 0.3333, 0.3412], ["N", 0.6667, 0.6667, 0.3412], ["N", 0.8333, 1.0, 0.3412], ["N", 0.6667, 0.1667, 0.3412], ["N", 0.8333, 0.5, 0.3412], ["N", 0.0, 0.8333, 0.3412], ["N", 1.0, 0.3333, 0.3412], ["H", 0.3333, 1.0, 0.3208], ["H", 0.1667, 0.1667, 0.3208], ["H", 0.3333, 0.5, 0.3208], ["H", 0.5, 0.8333, 0.3208], ["H", 0.6667, 0.6667, 0.3208], ["H", 0.6667, 0.1667, 0.3208], ["H", 0.8333, 0.5, 0.3208], ["H", 0.0, 0.8333, 0.3208], ["H", 1.0, 0.3333, 0.3208], ["Ga", 0.9997, 0.5031, 0.9994], ["Ga", 0.1671, 0.835, 0.9966], ["Ga", 0.0, 0.0061, 0.9984], ["Ga", 0.1681, 0.3336, 0.0053], ["Ga", 0.3317, 0.6653, 0.9989], ["Ga", 0.3378, 0.1665, 0.9973], ["Ga", 0.5044, 0.5076, 0.0021], ["Ga", 0.6705, 0.8375, 0.0013], ["Ga", 0.5004, 0.0022, 0.0012], ["Ga", 0.671, 0.337, 0.0015], ["Ga", 0.8331, 0.6686, 0.9988], ["Ga", 0.8299, 0.1669, 0.9989], ["N", 0.1661, 0.67, 0.012], ["N", 0.3292, 0.9994, 0.0118], ["N", 0.1736, 0.1689, 0.0123], ["N", 0.3344, 0.5013, 0.0136], ["N", 0.4985, 0.8322, 0.0122], ["N", 0.4999, 0.3348, 0.0123], ["N", 0.671, 0.671, 0.0139], ["N", 0.8353, 0.0053, 0.0137], ["N", 0.6675, 0.1699, 0.0145], ["N", 0.8364, 0.505, 0.0131], ["N", 0.0016, 0.8369, 0.0105], ["N", 0.0008, 0.3358, 0.0118], ["Ga", 0.1667, 0.6679, 0.0512], ["Ga", 0.332, 0.9996, 0.0513], ["Ga", 0.1678, 0.1652, 0.052], ["Ga", 0.3345, 0.5015, 0.0529], ["Ga", 0.4999, 0.8331, 0.0517], ["Ga", 0.4995, 0.3325, 0.0517], ["Ga", 0.6684, 0.6678, 0.0525], ["Ga", 0.834, 0.0011, 0.052], ["Ga", 0.6671, 0.167, 0.0526], ["Ga", 0.8338, 0.5011, 0.0521], ["Ga", 0.0006, 0.8338, 0.0507], ["Ga", 0.9982, 0.3333, 0.0521], ["N", 0.0, 0.5, 0.0649], ["N", 0.1667, 0.8333, 0.0649], ["N", 0.0, 0.0, 0.0649], ["N", 0.1667, 0.3333, 0.0649], ["N", 0.3333, 0.6667, 0.0649], ["N", 0.3333, 0.1667, 0.0649], ["N", 0.5, 0.5, 0.0649], ["N", 0.6667, 0.8333, 0.0649], ["N", 0.5, 0.0, 0.0649], ["N", 0.6667, 0.3333, 0.0649], ["N", 0.8333, 0.6667, 0.0649], ["N", 0.8333, 0.1667, 0.0649], ["Ga", 0.0, 0.5, 0.1041], ["Ga", 0.1667, 0.8333, 0.1041], ["Ga", 0.0, 0.0, 0.1041], ["Ga", 0.1667, 0.3333, 0.1041], ["Ga", 0.3333, 0.6667, 0.1041], ["Ga", 0.3333, 0.1667, 0.1041], ["Ga", 0.5, 0.5, 0.1041], ["Ga", 0.6667, 0.8333, 0.1041], ["Ga", 0.5, 0.0, 0.1041], ["Ga", 0.6667, 0.3333, 0.1041], ["Ga", 0.8333, 0.6667, 0.1041], ["Ga", 0.8333, 0.1667, 0.1041], ["N", 0.1667, 0.6667, 0.1169], ["N", 0.3333, 1.0, 0.1169], ["N", 0.1667, 0.1667, 0.1169], ["N", 0.3333, 0.5, 0.1169], ["N", 0.5, 0.8333, 0.1169], ["N", 0.5, 0.3333, 0.1169], ["N", 0.6667, 0.6667, 0.1169], ["N", 0.8333, 1.0, 0.1169], ["N", 0.6667, 0.1667, 0.1169], ["N", 0.8333, 0.5, 0.1169], ["N", 0.0, 0.8333, 0.1169], ["N", 1.0, 0.3333, 0.1169], ["Ga", 0.1667, 0.6667, 0.1561], ["Ga", 0.3333, 1.0, 0.1561], ["Ga", 0.1667, 0.1667, 0.1561], ["Ga", 0.3333, 0.5, 0.1561], ["Ga", 0.5, 0.8333, 0.1561], ["Ga", 0.5, 0.3333, 0.1561], ["Ga", 0.6667, 0.6667, 0.1561], ["Ga", 0.8333, 1.0, 0.1561], ["Ga", 0.6667, 0.1667, 0.1561], ["Ga", 0.8333, 0.5, 0.1561], ["Ga", 0.0, 0.8333, 0.1561], ["Ga", 1.0, 0.3333, 0.1561], ["N", 0.0, 0.5, 0.169], ["N", 0.1667, 0.8333, 0.169], ["N", 0.0, 0.0, 0.169], ["N", 0.1667, 0.3333, 0.169], ["N", 0.3333, 0.6667, 0.169], ["N", 0.3333, 0.1667, 0.169], ["N", 0.5, 0.5, 0.169], ["N", 0.6667, 0.8333, 0.169], ["N", 0.5, 0.0, 0.169], ["N", 0.6667, 0.3333, 0.169], ["N", 0.8333, 0.6667, 0.169], ["N", 0.8333, 0.1667, 0.169], ["Ga", 0.0, 0.5, 0.2082], ["Ga", 0.1667, 0.8333, 0.2082], ["Ga", 0.0, 0.0, 0.2082], ["Ga", 0.1667, 0.3333, 0.2082], ["Ga", 0.3333, 0.6667, 0.2082], ["Ga", 0.3333, 0.1667, 0.2082], ["Ga", 0.5, 0.5, 0.2082], ["Ga", 0.6667, 0.8333, 0.2082], ["Ga", 0.5, 0.0, 0.2082], ["Ga", 0.6667, 0.3333, 0.2082], ["Ga", 0.8333, 0.6667, 0.2082], ["Ga", 0.8333, 0.1667, 0.2082], ["N", 0.1667, 0.6667, 0.221], ["N", 0.3333, 1.0, 0.221], ["N", 0.1667, 0.1667, 0.221], ["N", 0.3333, 0.5, 0.221], ["N", 0.5, 0.8333, 0.221], ["N", 0.5, 0.3333, 0.221], ["N", 0.6667, 0.6667, 0.221], ["N", 0.8333, 1.0, 0.221], ["N", 0.6667, 0.1667, 0.221], ["N", 0.8333, 0.5, 0.221], ["N", 0.0, 0.8333, 0.221], ["N", 1.0, 0.3333, 0.221], ["H", 0.3333, 1.0, 0.2414], ["H", 0.1667, 0.1667, 0.2414], ["H", 0.3333, 0.5, 0.2414], ["H", 0.5, 0.8333, 0.2414], ["H", 0.6667, 0.6667, 0.2414], ["H", 0.6667, 0.1667, 0.2414], ["H", 0.8333, 0.5, 0.2414], ["H", 0.0, 0.8333, 0.2414], ["H", 1.0, 0.3333, 0.2414], ["O", 0.7013, 0.1164, 0.6407], ["N", 0.336, 0.1286, 0.7097], ["O", 0.3893, 0.5197, 0.7581], ["Ga", 0.6657, 0.9215, 0.7228], ["Ga", 0.8477, 0.6092, 0.7808], ["N", 0.8025, 0.4809, 0.9058], ["Ga", 0.8467, 0.024, 0.9489], ["Si", 0.6881, 0.1409, 0.6093], ["O", 0.1727, 0.0201, 0.6527], ["O", 0.2147, 0.0636, 0.786], ["Ga", 0.6805, 0.6929, 0.9455], ["O", 0.1722, 0.6697, 0.6364], ["Ga", 0.2823, 0.1695, 0.6755], ["O", 0.4327, 0.2892, 0.7652], ["Ga", 0.8408, 0.8386, 0.615], ["O", 0.4545, 0.0673, 0.7866], ["Ga", 0.5213, 0.3713, 0.9525], ["O", 0.6227, 0.9717, 0.8202], ["Si", 0.656, 0.1673, 0.9539], ["O", 0.991, 0.5173, 0.9616], ["N", 0.8459, 0.2199, 0.8947], ["N", 0.5951, 0.4899, 0.8581], ["O", 0.1538, 0.6735, 0.9122], ["Si", 0.8687, 0.58, 0.6686], ["O", 0.6282, 0.6389, 0.9124], ["Ga", 0.5938, 0.3386, 0.66], ["O", 0.1582, 0.2412, 0.7492], ["N", 0.9917, 0.9956, 0.5994], ["Ga", 0.5234, 0.3061, 0.8482], ["O", 0.1837, 0.4758, 0.7941], ["O", 0.992, 0.7847, 0.9061], ["O", 0.4507, 0.7834, 0.6454], ["O", 0.2442, 0.8754, 0.747], ["O", 0.9742, 0.7171, 0.6504], ["O", 0.4321, 0.2531, 0.8166], ["Ga", 0.1702, 0.6435, 0.9479], ["O", 0.6309, 0.2435, 0.6858], ["Ga", 0.1899, 0.4187, 0.7584], ["O", 0.6991, 0.7581, 0.7153], ["O", 0.8126, 0.6455, 0.9611], ["N", 0.0483, 0.6319, 0.8549], ["O", 0.1797, 0.8187, 0.9587], ["N", 0.5843, 0.0532, 0.7366], ["O", 0.8353, 0.0503, 0.7351], ["O", 0.5258, 0.5261, 0.9651], ["O", 0.9819, 0.1549, 0.6449], ["Ga", 0.237, 0.7246, 0.8508], ["N", 0.5617, 0.2026, 0.8707], ["Ga", 0.0739, 0.2942, 0.6693], ["O", 0.4827, 0.498, 0.6011], ["O", 0.3771, 0.6921, 0.8391], ["Si", 0.331, 0.7859, 0.6263], ["Ga", 0.984, 0.6279, 0.8914], ["Ga", 0.3972, 0.3272, 0.6173], ["O", 0.979, 0.9165, 0.752], ["Ga", 0.7941, 0.0464, 0.6605], ["N", 0.3224, 0.1668, 0.5993], ["Ga", 0.4642, 0.0116, 0.8759], ["O", 0.3584, 0.9414, 0.6292], ["Ga", 0.4254, 0.8932, 0.7555], ["Ga", 0.8093, 0.108, 0.8094], ["O", 0.6655, 0.7961, 0.6012], ["Ga", 0.7455, 0.0166, 0.8931], ["O", 0.215, 0.4453, 0.6505], ["Ga", 0.002, 0.1617, 0.6091], ["Ga", 0.9088, 0.2354, 0.8611], ["O", 0.8101, 0.9446, 0.9169], ["N", 0.6754, 0.3355, 0.9626], ["N", 0.3445, 0.6702, 0.602], ["Ga", 0.2195, 0.9242, 0.7127], ["Ga", 0.3714, 0.619, 0.8039], ["Ga", 0.8294, 0.498, 0.9449], ["Ga", 0.9776, 0.7201, 0.8321], ["Si", 0.6371, 0.6041, 0.8321], ["O", 0.9094, 0.4773, 0.7798], ["O", 0.6925, 0.5742, 0.7618], ["O", 0.6669, 0.2727, 0.6007], ["O", 0.6903, 0.7671, 0.8427], ["Ga", 0.1572, 0.8516, 0.9218], ["O", 0.0094, 0.0534, 0.9639], ["Ga", 0.4725, 0.6137, 0.7262], ["Ga", 0.9671, 0.0789, 0.7634], ["Si", 0.3802, 0.165, 0.7894], ["O", 0.5098, 0.0414, 0.9657], ["N", 0.9024, 0.2137, 0.7761], ["Ga", 0.9999, 0.8898, 0.6653], ["Ga", 0.1132, 0.8914, 0.7709], ["N", 0.8282, 0.877, 0.6544], ["O", 0.4951, 0.3384, 0.9159], ["Ga", 0.6382, 0.5043, 0.8951], ["O", 0.386, 0.793, 0.7885], ["O", 0.8198, 0.342, 0.7301], ["Ga", 0.9705, 0.5093, 0.7435], ["N", 0.8887, 0.2816, 0.828], ["Ga", 0.7205, 0.2851, 0.8942], ["O", 0.0139, 0.5117, 0.6], ["Ga", 0.874, 0.7617, 0.7256], ["Ga", 0.5052, 0.667, 0.6201], ["Ga", 0.3775, 0.4691, 0.6749], ["O", 0.0062, 0.8796, 0.8459], ["O", 0.6036, 0.1579, 0.9226], ["O", 0.7556, 0.4709, 0.6473], ["O", 0.8496, 0.0412, 0.8577], ["O", 0.7826, 0.6164, 0.8178], ["Ga", 0.5016, 0.1054, 0.7095], ["O", 0.9454, 0.6629, 0.7428], ["Ga", 0.0156, 0.67, 0.6153], ["Ga", 0.5702, 0.8362, 0.85], ["O", 0.3191, 0.9923, 0.9053], ["Ga", 0.8846, 0.9279, 0.8364], ["O", 0.8432, 0.1742, 0.5961], ["O", 0.2972, 0.6163, 0.964], ["O", 0.1262, 0.5035, 0.7364], ["O", 0.145, 0.8337, 0.5974], ["Ga", 0.2388, 0.0011, 0.6177], ["N", 0.5082, 0.5651, 0.8087], ["O", 0.497, 0.7864, 0.7378], ["O", 0.1466, 0.3397, 0.5987], ["N", 0.4214, 0.3199, 0.6547], ["O", 0.0394, 0.8681, 0.7008], ["O", 0.3661, 0.1925, 0.9592], ["N", 0.5566, 0.9125, 0.8814], ["O", 0.8963, 0.2144, 0.6849], ["Ga", 0.5209, 0.4845, 0.7771], ["O", 0.2055, 0.2757, 0.6882], ["O", 0.9406, 0.5044, 0.6839], ["O", 0.7919, 0.6347, 0.6892], ["O", 0.6415, 0.9251, 0.6854], ["N", 0.7983, 0.1566, 0.9617], ["O", 0.4434, 0.4403, 0.7113], ["Ga", 0.4237, 0.1483, 0.9246], ["O", 0.0238, 0.7497, 0.795], ["O", 0.7022, 0.8411, 0.9651], ["Ga", 0.773, 0.1778, 0.7489], ["Ga", 0.326, 0.2717, 0.7319], ["O", 0.5712, 0.9995, 0.5946], ["Ga", 0.8238, 0.3234, 0.6939], ["O", 0.8897, 0.9969, 0.8019], ["O", 0.3465, 0.9184, 0.844], ["Ga", 0.1718, 0.5086, 0.6176], ["Ga", 0.9842, 0.3855, 0.7989], ["O", 0.5458, 0.608, 0.6542], ["O", 0.3699, 0.9152, 0.6947], ["Ga", 0.4445, 0.809, 0.6815], ["Ga", 0.6934, 0.7277, 0.6766], ["O", 0.394, 0.6311, 0.6938], ["Ga", 0.449, 0.9461, 0.8124], ["O", 0.8569, 0.6828, 0.601]]}, "structure_after_r2scan": {"lattice_angstrom": [[9.567, 5.524, 0.0], [-9.567, 5.524, 0.0], [0.0, 0.0, 49.903]], "sites_fractional": [["Ga", 0.9983, 0.4961, 0.5626], ["Ga", 0.1638, 0.8318, 0.5604], ["Ga", 0.999, 0.9946, 0.5623], ["Ga", 0.1661, 0.333, 0.5616], ["Ga", 0.3331, 0.666, 0.5638], ["Ga", 0.332, 0.1661, 0.5632], ["Ga", 0.499, 0.4987, 0.5636], ["Ga", 0.6632, 0.8307, 0.5635], ["Ga", 0.5043, 0.9978, 0.561], ["Ga", 0.6654, 0.3234, 0.5646], ["Ga", 0.8336, 0.6654, 0.5632], ["Ga", 0.8314, 0.1635, 0.5588], ["N", 0.1662, 0.6642, 0.5498], ["N", 0.3349, 0.9992, 0.55], ["N", 0.1648, 0.1658, 0.5492], ["N", 0.3335, 0.4994, 0.5501], ["N", 0.498, 0.827, 0.5492], ["N", 0.5026, 0.3336, 0.5511], ["N", 0.6656, 0.6637, 0.5506], ["N", 0.8293, 0.9939, 0.5491], ["N", 0.6668, 0.1659, 0.5474], ["N", 0.8301, 0.4956, 0.5512], ["N", 0.9971, 0.8295, 0.5482], ["N", 0.0002, 0.3331, 0.5487], ["Ga", 0.1671, 0.6662, 0.5105], ["Ga", 0.3339, 0.0004, 0.5105], ["Ga", 0.1663, 0.1665, 0.5104], ["Ga", 0.3337, 0.5004, 0.5107], ["Ga", 0.5, 0.8321, 0.5103], ["Ga", 0.501, 0.3337, 0.5112], ["Ga", 0.6666, 0.6663, 0.5109], ["Ga", 0.8325, 0.9982, 0.5101], ["Ga", 0.6664, 0.1672, 0.5093], ["Ga", 0.8324, 0.4991, 0.5112], ["Ga", 0.9991, 0.8329, 0.5098], ["Ga", 0.0006, 0.334, 0.5098], ["N", 0.0, 0.5, 0.4974], ["N", 0.1667, 0.8333, 0.4974], ["N", 0.0, 0.0, 0.4974], ["N", 0.1667, 0.3333, 0.4974], ["N", 0.3333, 0.6667, 0.4974], ["N", 0.3333, 0.1667, 0.4974], ["N", 0.5, 0.5, 0.4974], ["N", 0.6667, 0.8333, 0.4974], ["N", 0.5, 0.0, 0.4974], ["N", 0.6667, 0.3333, 0.4974], ["N", 0.8333, 0.6667, 0.4974], ["N", 0.8333, 0.1667, 0.4974], ["Ga", 0.0, 0.5, 0.4582], ["Ga", 0.1667, 0.8333, 0.4582], ["Ga", 0.0, 0.0, 0.4582], ["Ga", 0.1667, 0.3333, 0.4582], ["Ga", 0.3333, 0.6667, 0.4582], ["Ga", 0.3333, 0.1667, 0.4582], ["Ga", 0.5, 0.5, 0.4582], ["Ga", 0.6667, 0.8333, 0.4582], ["Ga", 0.5, 0.0, 0.4582], ["Ga", 0.6667, 0.3333, 0.4582], ["Ga", 0.8333, 0.6667, 0.4582], ["Ga", 0.8333, 0.1667, 0.4582], ["N", 0.1667, 0.6667, 0.4453], ["N", 0.3333, 1.0, 0.4453], ["N", 0.1667, 0.1667, 0.4453], ["N", 0.3333, 0.5, 0.4453], ["N", 0.5, 0.8333, 0.4453], ["N", 0.5, 0.3333, 0.4453], ["N", 0.6667, 0.6667, 0.4453], ["N", 0.8333, 1.0, 0.4453], ["N", 0.6667, 0.1667, 0.4453], ["N", 0.8333, 0.5, 0.4453], ["N", 0.0, 0.8333, 0.4453], ["N", 1.0, 0.3333, 0.4453], ["Ga", 0.1667, 0.6667, 0.4061], ["Ga", 0.3333, 1.0, 0.4061], ["Ga", 0.1667, 0.1667, 0.4061], ["Ga", 0.3333, 0.5, 0.4061], ["Ga", 0.5, 0.8333, 0.4061], ["Ga", 0.5, 0.3333, 0.4061], ["Ga", 0.6667, 0.6667, 0.4061], ["Ga", 0.8333, 1.0, 0.4061], ["Ga", 0.6667, 0.1667, 0.4061], ["Ga", 0.8333, 0.5, 0.4061], ["Ga", 0.0, 0.8333, 0.4061], ["Ga", 1.0, 0.3333, 0.4061], ["N", 0.0, 0.5, 0.3933], ["N", 0.1667, 0.8333, 0.3933], ["N", 0.0, 0.0, 0.3933], ["N", 0.1667, 0.3333, 0.3933], ["N", 0.3333, 0.6667, 0.3933], ["N", 0.3333, 0.1667, 0.3933], ["N", 0.5, 0.5, 0.3933], ["N", 0.6667, 0.8333, 0.3933], ["N", 0.5, 0.0, 0.3933], ["N", 0.6667, 0.3333, 0.3933], ["N", 0.8333, 0.6667, 0.3933], ["N", 0.8333, 0.1667, 0.3933], ["Ga", 0.0, 0.5, 0.3541], ["Ga", 0.1667, 0.8333, 0.3541], ["Ga", 0.0, 0.0, 0.3541], ["Ga", 0.1667, 0.3333, 0.3541], ["Ga", 0.3333, 0.6667, 0.3541], ["Ga", 0.3333, 0.1667, 0.3541], ["Ga", 0.5, 0.5, 0.3541], ["Ga", 0.6667, 0.8333, 0.3541], ["Ga", 0.5, 0.0, 0.3541], ["Ga", 0.6667, 0.3333, 0.3541], ["Ga", 0.8333, 0.6667, 0.3541], ["Ga", 0.8333, 0.1667, 0.3541], ["N", 0.1667, 0.6667, 0.3412], ["N", 0.3333, 1.0, 0.3412], ["N", 0.1667, 0.1667, 0.3412], ["N", 0.3333, 0.5, 0.3412], ["N", 0.5, 0.8333, 0.3412], ["N", 0.5, 0.3333, 0.3412], ["N", 0.6667, 0.6667, 0.3412], ["N", 0.8333, 1.0, 0.3412], ["N", 0.6667, 0.1667, 0.3412], ["N", 0.8333, 0.5, 0.3412], ["N", 0.0, 0.8333, 0.3412], ["N", 1.0, 0.3333, 0.3412], ["H", 0.3333, 1.0, 0.3208], ["H", 0.1667, 0.1667, 0.3208], ["H", 0.3333, 0.5, 0.3208], ["H", 0.5, 0.8333, 0.3208], ["H", 0.6667, 0.6667, 0.3208], ["H", 0.6667, 0.1667, 0.3208], ["H", 0.8333, 0.5, 0.3208], ["H", 0.0, 0.8333, 0.3208], ["H", 1.0, 0.3333, 0.3208], ["Ga", 0.9994, 0.5032, 0.9994], ["Ga", 0.1673, 0.8349, 0.9966], ["Ga", 0.9995, 0.0064, 0.9984], ["Ga", 0.1681, 0.3339, 0.0048], ["Ga", 0.3312, 0.665, 0.999], ["Ga", 0.3377, 0.1667, 0.9972], ["Ga", 0.5045, 0.5077, 0.0019], ["Ga", 0.6704, 0.8371, 0.0013], ["Ga", 0.5002, 0.0023, 0.0014], ["Ga", 0.6708, 0.3371, 0.0013], ["Ga", 0.833, 0.6687, 0.9986], ["Ga", 0.8292, 0.1664, 0.9989], ["N", 0.1658, 0.6699, 0.0121], ["N", 0.3292, 0.9997, 0.0119], ["N", 0.1736, 0.1692, 0.0122], ["N", 0.3347, 0.5013, 0.0136], ["N", 0.4985, 0.8322, 0.0122], ["N", 0.5, 0.3349, 0.0123], ["N", 0.6712, 0.6708, 0.014], ["N", 0.8348, 0.0052, 0.0138], ["N", 0.6675, 0.1703, 0.0145], ["N", 0.8363, 0.5052, 0.0131], ["N", 0.0016, 0.837, 0.0104], ["N", 0.0006, 0.3357, 0.0118], ["Ga", 0.1665, 0.6679, 0.0512], ["Ga", 0.3318, 0.9996, 0.0512], ["Ga", 0.1679, 0.1654, 0.0518], ["Ga", 0.3344, 0.5014, 0.0527], ["Ga", 0.4999, 0.8332, 0.0516], ["Ga", 0.4994, 0.3325, 0.0516], ["Ga", 0.6684, 0.6677, 0.0524], ["Ga", 0.8338, 0.0011, 0.052], ["Ga", 0.6671, 0.1671, 0.0525], ["Ga", 0.8338, 0.5012, 0.0519], ["Ga", 0.0005, 0.8336, 0.0505], ["Ga", 0.9983, 0.3334, 0.0519], ["N", 0.0, 0.5, 0.0649], ["N", 0.1667, 0.8333, 0.0649], ["N", 0.0, 0.0, 0.0649], ["N", 0.1667, 0.3333, 0.0649], ["N", 0.3333, 0.6667, 0.0649], ["N", 0.3333, 0.1667, 0.0649], ["N", 0.5, 0.5, 0.0649], ["N", 0.6667, 0.8333, 0.0649], ["N", 0.5, 0.0, 0.0649], ["N", 0.6667, 0.3333, 0.0649], ["N", 0.8333, 0.6667, 0.0649], ["N", 0.8333, 0.1667, 0.0649], ["Ga", 0.0, 0.5, 0.1041], ["Ga", 0.1667, 0.8333, 0.1041], ["Ga", 0.0, 0.0, 0.1041], ["Ga", 0.1667, 0.3333, 0.1041], ["Ga", 0.3333, 0.6667, 0.1041], ["Ga", 0.3333, 0.1667, 0.1041], ["Ga", 0.5, 0.5, 0.1041], ["Ga", 0.6667, 0.8333, 0.1041], ["Ga", 0.5, 0.0, 0.1041], ["Ga", 0.6667, 0.3333, 0.1041], ["Ga", 0.8333, 0.6667, 0.1041], ["Ga", 0.8333, 0.1667, 0.1041], ["N", 0.1667, 0.6667, 0.1169], ["N", 0.3333, 1.0, 0.1169], ["N", 0.1667, 0.1667, 0.1169], ["N", 0.3333, 0.5, 0.1169], ["N", 0.5, 0.8333, 0.1169], ["N", 0.5, 0.3333, 0.1169], ["N", 0.6667, 0.6667, 0.1169], ["N", 0.8333, 1.0, 0.1169], ["N", 0.6667, 0.1667, 0.1169], ["N", 0.8333, 0.5, 0.1169], ["N", 0.0, 0.8333, 0.1169], ["N", 1.0, 0.3333, 0.1169], ["Ga", 0.1667, 0.6667, 0.1561], ["Ga", 0.3333, 1.0, 0.1561], ["Ga", 0.1667, 0.1667, 0.1561], ["Ga", 0.3333, 0.5, 0.1561], ["Ga", 0.5, 0.8333, 0.1561], ["Ga", 0.5, 0.3333, 0.1561], ["Ga", 0.6667, 0.6667, 0.1561], ["Ga", 0.8333, 1.0, 0.1561], ["Ga", 0.6667, 0.1667, 0.1561], ["Ga", 0.8333, 0.5, 0.1561], ["Ga", 0.0, 0.8333, 0.1561], ["Ga", 1.0, 0.3333, 0.1561], ["N", 0.0, 0.5, 0.169], ["N", 0.1667, 0.8333, 0.169], ["N", 0.0, 0.0, 0.169], ["N", 0.1667, 0.3333, 0.169], ["N", 0.3333, 0.6667, 0.169], ["N", 0.3333, 0.1667, 0.169], ["N", 0.5, 0.5, 0.169], ["N", 0.6667, 0.8333, 0.169], ["N", 0.5, 0.0, 0.169], ["N", 0.6667, 0.3333, 0.169], ["N", 0.8333, 0.6667, 0.169], ["N", 0.8333, 0.1667, 0.169], ["Ga", 0.0, 0.5, 0.2082], ["Ga", 0.1667, 0.8333, 0.2082], ["Ga", 0.0, 0.0, 0.2082], ["Ga", 0.1667, 0.3333, 0.2082], ["Ga", 0.3333, 0.6667, 0.2082], ["Ga", 0.3333, 0.1667, 0.2082], ["Ga", 0.5, 0.5, 0.2082], ["Ga", 0.6667, 0.8333, 0.2082], ["Ga", 0.5, 0.0, 0.2082], ["Ga", 0.6667, 0.3333, 0.2082], ["Ga", 0.8333, 0.6667, 0.2082], ["Ga", 0.8333, 0.1667, 0.2082], ["N", 0.1667, 0.6667, 0.221], ["N", 0.3333, 1.0, 0.221], ["N", 0.1667, 0.1667, 0.221], ["N", 0.3333, 0.5, 0.221], ["N", 0.5, 0.8333, 0.221], ["N", 0.5, 0.3333, 0.221], ["N", 0.6667, 0.6667, 0.221], ["N", 0.8333, 1.0, 0.221], ["N", 0.6667, 0.1667, 0.221], ["N", 0.8333, 0.5, 0.221], ["N", 0.0, 0.8333, 0.221], ["N", 1.0, 0.3333, 0.221], ["H", 0.3333, 1.0, 0.2414], ["H", 0.1667, 0.1667, 0.2414], ["H", 0.3333, 0.5, 0.2414], ["H", 0.5, 0.8333, 0.2414], ["H", 0.6667, 0.6667, 0.2414], ["H", 0.6667, 0.1667, 0.2414], ["H", 0.8333, 0.5, 0.2414], ["H", 0.0, 0.8333, 0.2414], ["H", 1.0, 0.3333, 0.2414], ["O", 0.6907, 0.1118, 0.6412], ["N", 0.33, 0.13, 0.7107], ["O", 0.3601, 0.5124, 0.7626], ["Ga", 0.6542, 0.9034, 0.7241], ["Ga", 0.8409, 0.6055, 0.7808], ["N", 0.801, 0.4791, 0.9057], ["Ga", 0.845, 0.0241, 0.9487], ["Si", 0.6821, 0.1382, 0.6097], ["O", 0.1658, 0.0162, 0.6523], ["O", 0.2132, 0.0605, 0.7877], ["Ga", 0.6841, 0.6961, 0.9449], ["O", 0.168, 0.6645, 0.6372], ["Ga", 0.2687, 0.1629, 0.6763], ["O", 0.4188, 0.2867, 0.7642], ["Ga", 0.8384, 0.8365, 0.6155], ["O", 0.4513, 0.0655, 0.7857], ["Ga", 0.5208, 0.3718, 0.9522], ["O", 0.6177, 0.9703, 0.8201], ["Si", 0.654, 0.1668, 0.9539], ["O", 0.9899, 0.5168, 0.9617], ["N", 0.842, 0.2143, 0.8958], ["N", 0.5918, 0.487, 0.8578], ["O", 0.1519, 0.671, 0.9122], ["Si", 0.8545, 0.572, 0.6671], ["O", 0.6282, 0.6374, 0.9122], ["Ga", 0.5792, 0.348, 0.6632], ["O", 0.1377, 0.2231, 0.7522], ["N", 0.9904, 0.9942, 0.5998], ["Ga", 0.5245, 0.3041, 0.8477], ["O", 0.1683, 0.4725, 0.7986], ["O", 0.9912, 0.7837, 0.9063], ["O", 0.4491, 0.7864, 0.6453], ["O", 0.2406, 0.8762, 0.7471], ["O", 0.9644, 0.7117, 0.6498], ["O", 0.4379, 0.2542, 0.8158], ["Ga", 0.1691, 0.6404, 0.9476], ["O", 0.6222, 0.2521, 0.6879], ["Ga", 0.1561, 0.3866, 0.7656], ["O", 0.7248, 0.7794, 0.7148], ["O", 0.8135, 0.6456, 0.961], ["N", 0.0446, 0.6284, 0.8546], ["O", 0.1791, 0.8162, 0.9588], ["N", 0.5833, 0.0552, 0.7372], ["O", 0.8157, 0.0337, 0.7399], ["O", 0.5273, 0.527, 0.9651], ["O", 0.9662, 0.1541, 0.6448], ["Ga", 0.2341, 0.7219, 0.8505], ["N", 0.5586, 0.2009, 0.8712], ["Ga", 0.0587, 0.2725, 0.6722], ["O", 0.4782, 0.4976, 0.6023], ["O", 0.3729, 0.6887, 0.8386], ["Si", 0.3254, 0.7824, 0.6265], ["Ga", 0.9812, 0.6266, 0.8912], ["Ga", 0.388, 0.327, 0.6189], ["O", 0.9782, 0.9122, 0.7531], ["Ga", 0.7822, 0.0395, 0.6609], ["N", 0.3221, 0.168, 0.6004], ["Ga", 0.4611, 0.009, 0.8759], ["O", 0.3506, 0.937, 0.6296], ["Ga", 0.4235, 0.9012, 0.7564], ["Ga", 0.8046, 0.1087, 0.8103], ["O", 0.663, 0.7948, 0.6014], ["Ga", 0.7408, 0.0102, 0.893], ["O", 0.2007, 0.427, 0.6531], ["Ga", 0.9964, 0.1586, 0.6096], ["Ga", 0.9012, 0.2316, 0.8619], ["O", 0.8058, 0.9384, 0.9171], ["N", 0.6743, 0.3353, 0.9626], ["N", 0.339, 0.6651, 0.6027], ["Ga", 0.2161, 0.9262, 0.7128], ["Ga", 0.3662, 0.6143, 0.8027], ["Ga", 0.8286, 0.4972, 0.9447], ["Ga", 0.9736, 0.7172, 0.832], ["Si", 0.632, 0.6003, 0.8316], ["O", 0.9073, 0.478, 0.7796], ["O", 0.6876, 0.5678, 0.7614], ["O", 0.665, 0.271, 0.6003], ["O", 0.685, 0.7634, 0.8423], ["Ga", 0.1573, 0.8493, 0.9217], ["O", 0.0078, 0.0565, 0.9642], ["Ga", 0.3471, 0.5872, 0.729], ["Ga", 0.9553, 0.0657, 0.7657], ["Si", 0.379, 0.1664, 0.7887], ["O", 0.5092, 0.0408, 0.966], ["N", 0.9104, 0.2242, 0.7771], ["Ga", 0.9946, 0.8862, 0.6656], ["Ga", 0.114, 0.8908, 0.7718], ["N", 0.8236, 0.8737, 0.6542], ["O", 0.4938, 0.3391, 0.9158], ["Ga", 0.6366, 0.5025, 0.8946], ["O", 0.3803, 0.7921, 0.7886], ["O", 0.8352, 0.3429, 0.7299], ["Ga", 0.9765, 0.5112, 0.7441], ["N", 0.8679, 0.2775, 0.8296], ["Ga", 0.7189, 0.2829, 0.8945], ["O", 0.0114, 0.5097, 0.6002], ["Ga", 0.8791, 0.766, 0.7265], ["Ga", 0.5033, 0.6699, 0.6207], ["Ga", 0.3684, 0.4887, 0.6752], ["O", 0.002, 0.8772, 0.8456], ["O", 0.6003, 0.1572, 0.9227], ["O", 0.735, 0.4657, 0.6462], ["O", 0.8466, 0.039, 0.8576], ["O", 0.7787, 0.6133, 0.8177], ["Ga", 0.4961, 0.1101, 0.7115], ["O", 0.946, 0.6593, 0.742], ["Ga", 0.0129, 0.6676, 0.6155], ["Ga", 0.5631, 0.8311, 0.8494], ["O", 0.3184, 0.9904, 0.9055], ["Ga", 0.8768, 0.922, 0.8367], ["O", 0.8367, 0.1686, 0.5964], ["O", 0.2952, 0.6137, 0.9643], ["O", 0.1421, 0.506, 0.7396], ["O", 0.1426, 0.8306, 0.5975], ["Ga", 0.2338, 0.9991, 0.6179], ["N", 0.5052, 0.5627, 0.8081], ["O", 0.4701, 0.7789, 0.7365], ["O", 0.1441, 0.3371, 0.5997], ["N", 0.4043, 0.3237, 0.6571], ["O", 0.0356, 0.861, 0.7005], ["O", 0.3661, 0.193, 0.9592], ["N", 0.5522, 0.9082, 0.8811], ["O", 0.8773, 0.1992, 0.6865], ["Ga", 0.5126, 0.4847, 0.7754], ["O", 0.148, 0.2072, 0.6927], ["O", 0.9288, 0.4939, 0.6807], ["O", 0.7777, 0.6217, 0.6884], ["O", 0.6332, 0.9143, 0.6862], ["N", 0.7961, 0.1553, 0.9617], ["O", 0.3731, 0.437, 0.7124], ["Ga", 0.4225, 0.15, 0.9238], ["O", 0.0188, 0.7459, 0.7949], ["O", 0.7039, 0.8407, 0.9654], ["Ga", 0.7738, 0.1762, 0.7496], ["Ga", 0.2917, 0.259, 0.7306], ["O", 0.5642, 0.9972, 0.595], ["Ga", 0.8145, 0.3192, 0.6937], ["O", 0.882, 0.9949, 0.8021], ["O", 0.3423, 0.9164, 0.844], ["Ga", 0.1658, 0.503, 0.6191], ["Ga", 0.9705, 0.3894, 0.8022], ["O", 0.5374, 0.6138, 0.6565], ["O", 0.3679, 0.9259, 0.6943], ["Ga", 0.4379, 0.8175, 0.6813], ["Ga", 0.6932, 0.7313, 0.6781], ["O", 0.3491, 0.6344, 0.6925], ["Ga", 0.4443, 0.9454, 0.8123], ["O", 0.8556, 0.6824, 0.6007]]}, "definitions": "The barrier for holes is the channel's valence edge less the insulator's, and that for electrons is the insulator's conduction edge less the channel's. By our own rule, the glass's valence edge passes over one filled level for every 20 anions, which in oxides usually puts it 0.2 to 0.7 eV under the highest, and with nitrogen can put it further. Its conduction edge passes over up to as many empty levels that are spread over fewer than ten atoms.", "notes_on_the_results": {"known_limit": "Against 12 measured cases on GaN and SiC, ten of this method's conduction edges were within about 0.8 eV, as often high as low. MgO's was about 3 eV too low, and that of an oxide of Al and Ti 1.5 eV too high. So a change in the barrier for electrons between insulators was no better than predicting none. "}, "run_times": ["r²SCAN and HSE06 on the channel's crystal (4 atoms): 11 s on 16 vCPUs (Intel Xeon).", "melt, quench and vibrations of the glass with PET-MAD, 6 runs (125 atoms): 1,609 to 3,774 s each on 4 vCPUs (AMD EPYC, Intel Xeon).", "r²SCAN relaxation of the glass in the DFT code, 6 runs (125 atoms): 182 to 498 s each on 16 vCPUs (AMD EPYC, Intel Xeon).", "levels of the glass in the DFT code, once with HSE06 and twice with dielectric-dependent PBE0, 6 runs (125 atoms): 555 to 906 s each on 16 vCPUs (AMD EPYC, Intel Xeon).", "melt and quench of the insulator on the channel with PET-MAD, 10 runs (316 atoms): 1,056 to 1,974 s each on 16 vCPUs (AMD EPYC, Intel Xeon).", "r²SCAN relaxation of the stack in the DFT code, 10 runs (406 atoms): 410 to 877 s each on 16 vCPUs (AMD EPYC, Intel Xeon)."]}